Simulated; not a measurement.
{"formula": "Zn2TeSe", "space_group": "Cm", "property": "surface energy and band edges", "of": {"face": "(3 0 -1)", "terminations": ["Zn3Te2Se2, with Zn at 0.14 Å beneath it as cut", "Zn, with Zn3Te2Se2 at 0.14 Å beneath it as cut"]}, "method": {"name": "r²SCAN+rVV10 on a slab, with HSE06 for the band edges that are marked so", "program": "dft", "known_error": "In our tests on ten faces, ionisation energies were on average 0.4 eV off in HSE06 and 0.8 in r²SCAN, and up to 1.1 and 1.7 too low (MgO), and seven faces' affinities 0.3 and 0.4 eV off on average, and up to 0.9 and 1.2; the surface energy is untested."}, "notes": ["The cut breaks 4.1 Zn–Se (2.44 to 2.46 Å) and 4.1 Zn–Te (2.62 to 2.63 Å) bonds per nm², for the two new faces together.", "The slab's two sides differ, so its energy and stress are their means, and any pair of numbers is in the order of the terminations.", "The slab is bare and stoichiometric. A learned potential (PET-OMat) chose its cut and starting positions, from which r²SCAN+rVV10 relaxed it, with its middle held. A reconstruction may have been missed.", "The remaining notes are on the crystal's structure and ground state.", "The gap in r²SCAN+rVV10 is typically 20 to 30% too narrow, by our tests.", "With spin–orbit coupling a gap in r²SCAN+rVV10 is usually too narrow, so it needn't be nearer the real one than the gap without."], "values": {"mean_surface_energy_J_per_m2": 0.49, "ionisation_energy_eV": [5.5, 5.49], "electron_affinity_eV": [3.9, 3.9], "ionisation_energy_hse06_eV": [5.77, 5.76], "electron_affinity_hse06_eV": [3.66, 3.66], "mean_tensile_surface_stress_averaged_over_directions_N_per_m": 0.4, "outer_atoms_move_out_from_slab_middle_A": [{"Zn": {"least": -0.56, "greatest": -0.45}, "Se": 0.12, "Te": 0.26}, {"Zn": -0.55}]}, "structure": {"cell": {"a": 13.736, "b": 4.154, "c": 7.17, "beta": 100.22}, "sites": [["Zn", "2a", 0, 0, 0], ["Zn", "2a", 0.2363, 0, 0.7482], ["Zn", "2a", 0.4827, 0, 0.4668], ["Zn", "2a", 0.7463, 0, 0.2215], ["Te", "2a", 0.4301, 0, 0.8009], ["Te", "2a", 0.6761, 0, 0.54], ["Se", "2a", 0.1819, 0, 0.0543], ["Se", "2a", 0.9276, 0, 0.2906]], "relaxed_in": "r²SCAN+rVV10", "starting_structure": "a calculated one from the Alexandria database", "slab": {"atoms": 64, "thickness_A": 16.6, "surface_cell": {"a": 4.15, "b": 23.38, "gamma": 90.0}}}, "ground_state": {"method": "r²SCAN+rVV10", "program": "dft", "energy_above_hull_meV_per_atom": 18, "magnetic_order": "none"}, "notes_on_the_results": {"notes": ["The values leave out spin–orbit coupling, which takes the crystal's gap from 1.59 to 1.42 eV, and can move both band edges.", "Another cut of this face gives 0.56 J/m², as the mean of its two sides."]}, "run_times": {"this_property": ["The learned potential PET-OMat, first guess at the structure, which DFT may not use (8 atoms): 9 s on 4 vCPUs (Intel Xeon).", "The learned potential PET-OMat, screening and relaxations of candidate slabs, 4 runs (at most 128 atoms): from 37 s (1 face) to 2.4 min (15 faces) on 16 vCPUs, summing to 5.2 min.", "r²SCAN+rVV10 relaxation in a fixed cell, 8 runs (cell with vacuum): from 29 s (40 atoms, 4 k-points, 4 steps) to 1.7 min (64 atoms, 6 k-points, 5 steps) on 16 vCPUs (AMD EPYC), summing to 7.9 min.", "r²SCAN+rVV10 single point, 20 runs: from 12 s (40 atoms, 2 k-points, cell with vacuum) to 2.9 min (32 atoms, 84 k-points, cell with vacuum) on 16 vCPUs (AMD EPYC), summing to 18 min.", "r²SCAN+rVV10 single point, 5 runs: from 14 s (8 atoms, 72 k-points) to 39 s (40 atoms, 2 k-points, cell with vacuum) on 4 vCPUs (AMD EPYC), summing to 1.9 min.", "r²SCAN+rVV10 single point with band energies, 4 runs (64 atoms, cell with vacuum): from 2.1 min (6 k-points, bands at 17 k-points) to 4.0 min (14 k-points, bands at 15 k-points) on 16 vCPUs (AMD EPYC), summing to 10 min.", "r²SCAN+rVV10 single point with band energies, 2 runs (8 atoms, bands at 1 k-point): 9 s (36 k-points) and 11 s (64 k-points) on 4 vCPUs (AMD EPYC).", "HSE06 single point with band energies (8 atoms, 64 k-points, bands at 1 k-point): 33 s on 16 vCPUs (AMD EPYC).", "HSE06 single point, 4 runs (40 atoms, cell with vacuum): from 5.5 min (2 k-points) to 39 min (4 k-points) on 16 vCPUs (AMD EPYC), summing to 70 min.", "Together these used 30 vCPU-hours.", "These runs were for 6 cuts of its faces together."]}}